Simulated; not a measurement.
{"formula": "BaAgScTe2Se", "space_group": "Cmcm", "property": "barrier to an ion's migration", "of": {"ion": "Ag", "charge": 1, "mechanism": "interstitial", "path": "the easiest"}, "method": {"name": "HSE06 in a supercell, on paths from nudged elastic bands in the learned potential PET-MAD", "program": "The DFT code, with UPET 0.3.1 and ASE 3.30 for the paths", "known_error": "In our tests on 21 barriers of charged defects in insulators, nearly all of them vacancies, HSE06 missed the measured one by 0.16 eV on average and was too low in 17, where r²SCAN missed by 0.13 eV."}, "notes": ["The barrier is the least energy, above the lowest form of one isolated interstitial, at which the hops that were found join into an endless path. The energy to make the interstitial, its binding to other defects, and zero-point motion are left out.", "The supercell has 72 atoms and repeats every 13.0 Å, with the crystal's lattice held. The interstitial is made by adding Ag⁺, against a uniform background charge, so no polaron goes with it. The lattice is r²SCAN+rVV10's, and HSE06's own could give another barrier. Nothing is added to HSE06 for the dispersion forces that the ground state's method has. The potential has no notion of charge, so its own energies may be those of another charge.", "The potential's own figures, the hops' lengths and the size corrections come from structures that the learned potential PET-MAD relaxed and DFT didn't. The potential was trained on r²SCAN, and has no notion of charge.", "Each energy has its own size correction, for the strain between the defect and its periodic copies, which the potential finds in a cell of 288 atoms.", "HSE06 samples the supercell's whole zone with a mesh of 4 k-points.", "The search follows a limited number of forms and hops, and can miss a lower path.", "Fixed settings of the search for hops, unless a run says otherwise: BFGS relaxes the defect's forms to 0.015 eV/Å or for 150 steps, whichever comes first. Each hop is first relaxed halfway along, in up to 5 of the roomiest ways past the atoms in between. Only hops that may bear on a barrier, and a few more, get a band, by one of those ways. Another way gets one only if its middle lies below that band's top, so a lower way can be missed. A band starts with 5 to 9 images between its ends, and has springs of 1 eV/Å² and the improved tangent. FIRE moves it to 0.3 eV/Å or for 25 steps, and then, with its top image climbing and looser limits for the others, to 0.04 eV/Å or for 80 steps. A band that passes a resting place is split there. A top image that hasn't settled is then moved on its own, by BFGS. A hop is given up if its ends relax to other places, if over 0.12 eV/Å is left on its top image, or if an atom jumps over 2.2 Å between images. In a larger cell BFGS relaxes each form and saddle to 0.01 eV/Å or for 110 steps, with a saddle kept from moving along its unstable mode, or along its band if none is found. It counts as lost there if its fastest atom's distance to one of its 4 nearest neighbours changes by over 0.3 Å. Any band still running 120 minutes into the search is stopped, and so is any relaxation at 180 minutes.", "Fixed settings of the denser bands in PET-MAD: up to 12 hops that still have no saddle, and may decide the easiest path or the barrier that was asked for, get such bands from two starts, and keep the lower. Those have 7 to 35 images between their ends, whatever number the run has set, and springs of 5 eV/Å². FIRE moves them whole for up to 250 steps, and only then do their top images climb, by BFGS. They are given up 220 minutes into the search, and in this potential the search's other two limits on time are 180 minutes longer than usual.", "Fixed settings of DFT's correction of a hop: it takes up to 10 quasi-Newton steps, which start from the potential's force constants and move no atom over 0.2 Å. They end once the next is predicted to change the energy by under 0.02 eV, or 0.06 after the last that is allowed, and that change is added. A saddle whose first forces reach 0.15 eV/Å (rms) is also tested by a step off it, if any step is left. HSE06 takes its own such steps after the semilocal functional's, from that one's geometry and force constants wherever it has settled the cell.", "The values leave out spin–orbit coupling.", "The remaining notes are on the crystal's structure and ground state.", "r²SCAN+rVV10 puts Cu's and Ag's filled d levels too high, so such a compound's gap is typically 0.6 to 1.1 eV too narrow, and can close.", "With spin–orbit coupling a gap in r²SCAN+rVV10 is usually too narrow, so it needn't be nearer the real one than the gap without."], "values": {"barrier_eV": 0.59, "path_crosses_the_crystal": "along a", "hops_calculated_in_DFT": [{"between": "form B and form C", "length_Å": 1.92, "saddle_above_the_lowest_form_eV": 0.56}, {"between": "form B and form B", "atoms_move_in_step": false, "atoms_move_by_Å": [1.54, 1.46, 1.46], "saddle_above_the_lowest_form_eV": 0.59}, {"between": "form B and form D", "atoms_move_in_step": false, "atoms_move_by_Å": [1.61, 1.46, 1.44], "saddle_above_the_lowest_form_eV": 0.59}, {"between": "form B and form B", "atoms_move_by_Å": [1.66, 1.46, 1.46], "saddle_above_the_lowest_form_eV": 0.76}, {"between": "form D and form D", "atoms_move_by_Å": [1.7, 1.44, 1.43], "saddle_above_the_lowest_form_eV": 0.76}], "energy_above_the_lowest_form_eV": {"form A": 0.0, "form B": 0.45, "form C": 0.46}, "neighbours_of_the_ion_that_moves_farthest": {"at_the_limiting_saddle": "1 Se at 2.55 Å and 2 Te at 2.73 to 2.94 Å", "nearest_other_atom_there": "Ag at 2.70 Å", "nearest_Se_there_had_they_not_moved": "2.15 Å"}, "size_correction_in_the_barrier_eV": 0.0, "by_the_learned_potential_alone": {"barrier_eV": 0.65, "energies_along_the_limiting_hop_without_size_correction_eV": [0.52, 0.58, 0.65, 0.65, 0.66, 0.59, 0.52], "limiting_hop_bows_by_Å": 0.3}}, "structure": {"cell": {"a": 4.347, "b": 14.564, "c": 10.768}, "sites": [["Ag", "4c", 0, 0.472, 0.25], ["Ba", "4c", 0, 0.7425, 0.25], ["Sc", "4a", 0, 0, 0], ["Te", "8f", 0, 0.3635, 0.0432], ["Se", "4c", 0, 0.0722, 0.25]], "relaxed_in": "r²SCAN+rVV10", "starting_structure": "a calculated one from the Open Quantum Materials Database"}, "ground_state": {"method": "r²SCAN+rVV10", "program": "dft", "energy_above_hull_meV_per_atom": 46, "magnetic_order": "none"}, "notes_on_the_results": {"notes": ["As the potential relaxes it, without DFT, the interstitial can rest in several forms. Form A is at (0.50, 0.68, 0.05), with 1 Se at 2.68 Å, 3 Te at 2.71 to 2.75 Å and 1 Sc at 2.96 Å. Form B, which is 0.50 eV higher, is a pair of Ag atoms 2.72 Å apart, in place of one on a site of Ag. Form C, which is 0.55 eV higher, is a pair of Ag atoms 2.64 Å apart, in place of one on a site of Ag. Form D, which is 0.59 eV higher, is a pair of Ag atoms 2.76 Å apart, in place of one on a site of Ag.", "The search found no way from form A onto the endless path that is as low as the path itself, whose forms lie about 0.5 eV or more above that one. That difference is part of the barrier, which therefore suits interstitials that have had time to settle among their forms. One that is already on the path moves more easily.", "For comparison, r²SCAN+rVV10 by the DFT code puts the limiting saddle 0.50 eV above the same form of the interstitial, with the same correction for the cell's size, where HSE06 has 0.59. r²SCAN+rVV10's forces were already small for the interstitial, which it left as the potential had relaxed it.", "On the interstitial as the potential had relaxed it, HSE06 found forces of 0.06 eV/Å (rms), and took 1 step, which moved atoms by up to 0.03 Å. On the saddle as r²SCAN+rVV10 had relaxed it, HSE06 found forces of 0.05 eV/Å (rms), for which the change from relaxing, under 0.02 eV, was only estimated.", "Of 40 candidate hops, the potential has a finished band for 25. The search dropped 8 of the 40 beforehand, for lying over about 5 eV halfway or for sliding to another resting place. With no correction for the cell's size, it has the limiting hop's top at 0.66 eV. The lowest hops that this calculation left to the potential are one from form B to form B, of 2.13 Å along c, with its top at 0.72 eV; one from form C to form C, in which the interstitial only turns in place, 2 atoms moving by 0.88 and 0.88 Å, at 0.75 eV; one from form A to form C, in which 2 atoms move together, by 2.96 and 1.54 Å, at 0.93 eV. Those with no finished band include one from form B to form C, in which 3 atoms move, by 3.31, 1.55 and 1.54 Å, whose roughly relaxed middle lies at 1.48 eV.", "HSE06's barrier was sought only for the easiest path. In the semilocal functional, the easiest path takes 0.50 eV, and joining hops into one network in all three directions takes 0.98 eV, by a calculation that rests partly on structures which only the potential relaxed.", "In the supercell the potential has 0.70 eV for the saddle that limits its own easiest path, and on the same structures, with no atom moved, a second potential, PET-OMat, has 0.47 eV."]}, "run_times": {"this_property": ["HSE06 single point (12 atoms, 24 k-points): 10 s on 16 vCPUs (AMD EPYC).", "HSE06 single point, 11 runs (73 atoms, 4 k-points, charged cell): 2.2 to 7.2 min each on 32 vCPUs (Intel Xeon), summing to 41 min.", "r²SCAN+rVV10 single point (12 atoms, 24 k-points): 10 s on 4 vCPUs (Intel Xeon).", "r²SCAN+rVV10 single point, 13 runs (73 atoms, 4 k-points, charged cell): 15 to 76 s each on 16 vCPUs, summing to 7.1 min.", "The learned potential PET-MAD, relaxations and nudged elastic bands for an interstitial's hops, then single points of the smaller cell in PET-OMat (73 atoms, at least 25 paths, minima and saddles relaxed again with 289 atoms): 23 min on 16 vCPUs (Intel Xeon).", "The learned potential PET-MAD, finite-difference Hessian to precondition DFT's steps, 8 runs (73 atoms): 39 to 61 s each on 4 vCPUs, summing to 6.9 min.", "Together these used 31 vCPU-hours."]}}